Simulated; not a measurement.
{"property": "core-level binding energies and their shifts (XPS)", "surface": "bare Ir(111)", "species": "What this step leaves on the surface.", "step": "Further dissociation, on bare Ir(111): first W(CO)₆ dissociates at its bond to CO; and in this step the fragment gives CO to the face", "equation": "W(CO)₅* → W(CO)₄* + CO*", "notation": "A star marks what is bound to the surface. CO is carbonyl.", "molecules": ["W(CO)₆, hexacarbonyltungsten"], "structure_from": "r²SCAN+rVV10 in our DFT code relaxed it, after a search with a learned potential. Nothing here shows that the step occurs, and the product may have lower forms.", "series": ["Core levels after a step on several surfaces: first W(CO)₆ dissociates at its bond to CO; and in this step the fragment gives CO to the face, changing the surface", "Core levels after a step on bare Ir(111): first WL₆ dissociates at its bond to L; and in this step the fragment gives L to the face, changing the ligand L", "Core levels after a step on bare Ir(111): W(CO)₆ loses one CO after another, the first as it arrives from the gas, changing the number of ligands already lost"], "slab": "The slab was cut from the bulk crystal, with 4 atomic layers. The lowest 2 are held at the bulk's places. Here its cell has 64 Ir, W, 6 C and 6 O in all, on 1.02 nm², which makes 0.98 of the added species per nm².", "definition": "A binding energy is the energy that takes one electron out of that atom's core shell, with the other electrons relaxed and the nuclei held, as in the main line of an X-ray photoelectron spectrum (XPS). It counts from the Fermi level. For a shift from a gas, the clean face's work function is added. A shift is this line less the other, so that a positive one is a higher binding energy. Its initial-state part is the change in the depth of the shell's Kohn–Sham level without a hole, and its final-state part is the rest, which is negative where the hole is better screened. Satellites, multiplets and vibrations are left out.", "method": "Plane-wave PAW DFT in VASP 6.6.1, in r²SCAN, RPBE and PBEsol, all on that one structure, with a cutoff of 450 eV, real-space projectors, Gaussian smearing of 0.15 eV, a shifted 3×3 mesh, and the Coulomb kernel cut off across the vacuum. The PAW files are Ir, W_sv_GW, C and O. Each energy is the difference of two self-consistent total energies, with and without the hole (ΔSCF). The hole is spherical and has no spin, and the rest of the core is frozen. The runs have no spin. The electron goes to the Fermi level. Our own classical correction, for a charge and its mirror image with the calculated dipole, takes out the repulsion of the hole's periodic images. Charges are Bader's, from critic2, and count the hole's own. They're only a rough guide to a shift, since a hole makes its atom's basin swell, and the border between two atoms of one element moves easily. So a species' gain of Bader electrons overstates what the hole draws from the slab, most of all where its atom is bonded to the surface. A bond here is a distance within about 0.4 Å of the sum of two covalent radii.", "scale": "The calculation gives only differences, so each functional is made to match one measured line of each element, which no shift depends on: W 4f7/2 at 31.4 eV from the Fermi level in tungsten (as given by the X-Ray Data Booklet); C 1s at 290.84 eV in CH4 gas (as given by Wang and Chong, 2025); O 1s at 539.9 eV in H2O gas (as given by Ozaki et al., 2016); Ir 4f7/2 at 60.8 eV from the Fermi level in iridium (as given by the X-Ray Data Booklet).", "known_errors": "Our lab check was on faces of metals, clean and with atoms or small molecules. r²SCAN missed 19 measured shifts of the substrate's own top atoms by 0.07 eV on average, or 20% of their mean size (RPBE by 0.06 eV and PBEsol by 0.06 eV), and by 0.1 at most, and had the right sign in 15 of the 15 of 0.2 eV or more. It missed 34 binding energies by 0.20 eV on average, or 0.05% (RPBE by 0.26 eV and PBEsol by 0.27 eV), and by 0.7 at most. In a change of those from one species or surface to another it missed by 0.29 eV, or 23% of the changes' mean size. That met our own marks. It had no case like this one, with such a species on this sort of substrate, so these values' errors may be larger. A transition metal's own line in a compound is less sure: r²SCAN missed 6 measured shifts of Ti, Cr, Fe and Co between gases by 0.45 eV on average, or 18% (HSE06 by 0.30 eV). The scale of W is set in a metallic crystal, and carries over to other materials less well. On such scales r²SCAN's binding energies of gases were off from measurements by -0.1 to +0.1 eV for Sn, -1.2 to -0.3 eV for Ti, -1.1 to -0.3 eV for Cr, +0.3 to +0.4 eV for Fe and +0.2 to +0.9 eV for Co (at most 0.3%), and no other element was tested. A distance between such a line and another element's has that error too, and shifts between like compounds should be surer. On the molecules by which we chose the PAW files, r²SCAN's shifts differed on average from those of all-electron PySCF, whose whole core relaxes, by 0.07 eV for W (1%; 4 molecules; 0.03 eV in the final-state part alone), 0.05 eV for C (1%; 10 molecules; 0.03 eV in the final-state part alone) and 0.03 eV for O (2%; 8 molecules; 0.05 eV in the final-state part alone). No all-electron calculation has tested the frozen core of Ir. In tests on Al, Cu or Ru, a line moved by 0.02 eV on average and 0.07 at most with the holes twice as far apart, at the same coverage (6 holes, in PBEsol); by 0.01 eV on average and 0.02 at most with a finer k-mesh (6 holes, in PBEsol); by 0.04 eV on average and 0.14 at most with a cutoff of 600 eV and exact projectors (6 holes, in r²SCAN). At the top of a tall species the holes' distance moved one by 0.11 eV. No thicker slab of a metal was tested. No shift of a surface species from a free molecule was checked against measurements, and such a one also has the error of the face's vacuum level. The lines are for this coverage, and include the field of the species in the other cells. In three PBEsol tests outside metals, a quarter of the coverage moved a line by 0.14 to 0.37 eV, or 14 to 27% of the species' change to the vacuum level. A line also depends on its structure: bonds 0.02 Å shorter moved one molecule's Hf 4f by 0.22 eV.", "substrate": {"about": "Its own lines are of a hole in a supercell of 64 atoms of the bulk crystal, at the slab's calculated lattice. The scales' crystals have lattices of their own, so even a pure metal's line can differ a little from the one that sets its scale.", "binding_energy_eV": {"Ir 4f7/2": {"r²SCAN": 60.81, "RPBE": 60.81, "PBEsol": 60.81}}, "clean_face's_work_function_eV": {"r²SCAN": 5.56, "RPBE": 5.35, "PBEsol": 5.64}, "work_function_with_the_species_in_r²SCAN_eV": 5.83}, "lines": [{"line": "W 4f7/2", "atom": "W1", "which_is": "W in C4O4W, bonded to 4 C, and to 3 Ir of the surface", "atoms_like_it_with_itself": 1, "bond_lengths_ang": {"C": [1.99, 2.01, 2.04, 2.05], "surface Ir": [2.64, 2.65, 3.01]}, "height_over_the_clean_face's_outermost_heavy_atom_ang": 2.3, "binding_energy_eV": {"r²SCAN": 30.96, "RPBE": 30.98, "PBEsol": 30.94}, "in_r²SCAN": {"bader_charge_without_and_with_the_hole_e": [1.47, 1.09], "species'_gain_of_bader_electrons_with_the_hole": 1.04, "correction_for_the_hole's_images_already_included_eV": -0.01}}, {"line": "C 1s", "atom": "C2", "which_is": "C in CO, bonded to O, and to Ir of the surface", "atoms_like_it_with_itself": 2, "bond_lengths_ang": {"O": [1.15], "surface Ir": [1.83]}, "height_over_the_clean_face's_outermost_heavy_atom_ang": 2.1, "binding_energy_eV": {"r²SCAN": 286.14, "RPBE": 285.95, "PBEsol": 286.15}, "in_r²SCAN": {"bader_charge_without_and_with_the_hole_e": [1.01, 0.3], "species'_gain_of_bader_electrons_with_the_hole": 1.12, "correction_for_the_hole's_images_already_included_eV": 0.0}}, {"line": "O 1s", "atom": "O3", "which_is": "O in C4O4W, bonded to C", "atoms_like_it_with_itself": 4, "bond_lengths_ang": {"C": [1.15]}, "height_over_the_clean_face's_outermost_heavy_atom_ang": 3.1, "binding_energy_eV": {"r²SCAN": 531.75, "RPBE": 531.71, "PBEsol": 531.79}, "in_r²SCAN": {"bader_charge_without_and_with_the_hole_e": [-1.14, -0.73], "species'_gain_of_bader_electrons_with_the_hole": 0.84, "range_of_the_like_atoms'_initial-state_shifts_from_this_one_eV": [-0.14, 0.15], "correction_for_the_hole's_images_already_included_eV": -0.01}}, {"line": "C 1s", "atom": "C4", "which_is": "C in C4O4W, bonded to O and W", "atoms_like_it_with_itself": 4, "bond_lengths_ang": {"O": [1.15], "W": [2.01]}, "height_over_the_clean_face's_outermost_heavy_atom_ang": 3.8, "binding_energy_eV": {"r²SCAN": 285.39, "RPBE": 285.24, "PBEsol": 285.45}, "in_r²SCAN": {"bader_charge_without_and_with_the_hole_e": [0.84, 0.2], "species'_gain_of_bader_electrons_with_the_hole": 0.89, "range_of_the_like_atoms'_initial-state_shifts_from_this_one_eV": [-0.05, 0.21], "correction_for_the_hole's_images_already_included_eV": -0.01}}, {"line": "O 1s", "atom": "O5", "which_is": "O in CO, bonded to C", "atoms_like_it_with_itself": 2, "bond_lengths_ang": {"C": [1.15]}, "height_over_the_clean_face's_outermost_heavy_atom_ang": 3.2, "binding_energy_eV": {"r²SCAN": 532.07, "RPBE": 532.05, "PBEsol": 532.12}, "in_r²SCAN": {"bader_charge_without_and_with_the_hole_e": [-1.11, -0.69], "species'_gain_of_bader_electrons_with_the_hole": 0.97, "correction_for_the_hole's_images_already_included_eV": -0.01}}, {"line": "Ir 4f7/2", "atom": "Ir6", "which_is": "surface Ir bonded to 9 Ir, and to C of the species", "atoms_like_it_with_itself": 2, "bond_lengths_ang": {"Ir": "2.72 to 2.86", "species C": [1.83]}, "height_over_the_clean_face's_outermost_heavy_atom_ang": 0.2, "binding_energy_eV": {"r²SCAN": 61.1, "RPBE": 61.06, "PBEsol": 61.03}, "shifts": [{"from": "the substrate's own line", "eV": {"r²SCAN": 0.3, "RPBE": 0.25, "PBEsol": 0.22}, "initial-state_part_in_r²SCAN_eV": -0.05, "final-state_part_in_r²SCAN_eV": 0.35}], "in_r²SCAN": {"bader_charge_without_and_with_the_hole_e": [0.09, -0.07], "correction_for_the_hole's_images_already_included_eV": 0.0}}, {"line": "Ir 4f7/2", "atom": "Ir7", "which_is": "surface Ir bonded to 9 Ir, and to W of the species", "atoms_like_it_with_itself": 3, "bond_lengths_ang": {"Ir": "2.68 to 2.76", "species W": [2.65]}, "height_over_the_clean_face's_outermost_heavy_atom_ang": 0.0, "binding_energy_eV": {"r²SCAN": 60.49, "RPBE": 60.49, "PBEsol": 60.5}, "shifts": [{"from": "the substrate's own line", "eV": {"r²SCAN": -0.32, "RPBE": -0.32, "PBEsol": -0.31}, "initial-state_part_in_r²SCAN_eV": -0.38, "final-state_part_in_r²SCAN_eV": 0.06}], "in_r²SCAN": {"bader_charge_without_and_with_the_hole_e": [-0.2, -0.35], "range_of_the_like_atoms'_initial-state_shifts_from_this_one_eV": [-0.11, 0.04], "correction_for_the_hole's_images_already_included_eV": 0.0}}], "agreement_of_the_functionals": {"shifts_whose_sign_they_agree_on": 2, "shifts_whose_sign_they_disagree_on": 0, "their_mean_span": "0.04 eV, or 14% of the shifts' mean size"}, "clean_face's_top_atoms'_binding_energies_in_r²SCAN_eV": ["Ir bonded to 9 Ir, 0.0 Å deep: 60.34", "Ir bonded to 12 Ir, 2.2 Å deep: 60.96"], "structure": {"about": "In Å, with z along the outward normal. The atoms with lines are numbered, and the rest of the species and the slab's nearest atoms follow.", "cell_ang": [[10.844, 0.0, 0.0], [-5.422, 9.391, 0.0], [0.0, 0.0, 22.0]], "atoms": ["W1 0.00 0.00 0.00", "C2 -4.99 -1.33 -0.20", "O3 -1.83 2.46 0.82", "C4 -1.08 -0.73 1.53", "O5 -4.97 -1.33 0.95", "Ir6 -5.01 -1.33 -2.03", "Ir7 0.44 -1.34 -2.24", "O -1.73 -1.15 2.37", "C -0.99 -3.83 -0.21", "O -1.03 -3.92 0.93", "C 1.22 -1.55 0.54", "O 1.87 -2.38 0.98", "C -1.19 1.60 0.39", "C 1.36 1.06 1.00", "O 2.15 1.68 1.53", "Ir -0.94 -3.71 -2.04", "Ir -0.95 1.04 -2.23", "Ir 1.76 -0.55 -4.43", "Ir 3.13 -1.35 -2.28", "Ir -0.94 -0.56 -4.43", "Ir 0.40 -2.91 -4.45", "Ir 1.78 -3.69 -2.29", "Ir 1.77 1.02 -2.22", "Ir -2.28 -1.32 -2.23", "Ir -3.66 1.04 -2.29", "Ir -6.38 1.03 -2.28", "Ir -3.66 -3.70 -2.27", "Ir -6.38 -3.70 -2.28", "Ir -3.65 -0.57 -4.42", "Ir -6.35 -0.56 -4.44", "Ir -5.00 -2.89 -4.43", "Ir -7.72 -6.02 -2.29", "Ir 3.10 3.33 -2.28", "Ir -4.99 3.34 -2.28", "Ir -5.01 -6.01 -2.28"]}, "run_times": ["the ground state of a slab in VASP, in PBEsol and then RPBE and then r²SCAN (77 atoms): 4,070 s on 16 vCPUs (AMD EPYC).", "a core hole of a slab in VASP, in PBEsol and then RPBE and then r²SCAN, 7 runs (77 atoms): 1,715 to 3,618 s each on 16 vCPUs (AMD EPYC, Intel Xeon)."]}